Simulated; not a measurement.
{"formula": "Mg2P2O7", "space_group": "P2_1/c", "property": "infrared spectrum", "method": {"name": "r²SCAN, from the harmonic vibrations at Γ and the Born charges", "program": "dft", "known_error": "In our tests of r²SCAN on 200 measured infrared and Raman lines of 41 crystals, half of the frequencies were within 1.6% and nine in ten within 7%, soft ones worst, but no intensity was compared with a measurement."}, "notes": ["By symmetry, the optical modes are 33Ag + 33Bg, seen in Raman spectra alone; and 32Au + 31Bu, seen in infrared spectra alone.", "Only a few kinds of bond are examined in naming a mode's motion, so it may also stretch others.", "The lines are at their harmonic, transverse frequencies. Stability away from Γ wasn't calculated. Intensities are areas, averaged over directions and for a mole of the formula as it's written. A relative one has the largest as 100, and is null where symmetry forbids the line. Brackets give the direction of the field that is absorbed. Only the main shares of the kinetic energy are given.", "The remaining notes are on the crystal's structure and ground state.", "The gap in r²SCAN is typically 20 to 30% too narrow, by our tests."], "structure": {"cell": {"a": 6.954, "b": 8.29, "c": 9.07, "beta": 113.76}, "sites": [["Mg", "4e", 0.1967, 0.06, 0.3235], ["Mg", "4e", 0.2677, 0.0703, 0.8904], ["P", "4e", 0.0304, 0.7258, 0.9665], ["P", "4e", 0.4422, 0.732, 0.2589], ["O", "4e", 0.019, 0.0902, 0.6563], ["O", "4e", 0.0526, 0.6114, 0.3959], ["O", "4e", 0.124, 0.236, 0.4529], ["O", "4e", 0.2501, 0.6702, 0.0992], ["O", "4e", 0.3782, 0.2412, 0.2965], ["O", "4e", 0.3848, 0.6103, 0.811], ["O", "4e", 0.4774, 0.5974, 0.3816]], "relaxed_in": "r²SCAN", "starting_structure": "a calculated one from the Materials Project"}, "values": {"infrared_active_lines": 63, "strongest_line_cm-1": 1082, "its_intensity_km_per_mol": 1322, "total_intensity_km_per_mol": 7685, "highest_polar_longitudinal_frequency_cm-1": 1256, "lines": [{"frequency_cm-1": 75, "symmetry": "Ag", "relative_intensity": null, "raman_active": true, "kinetic_energy": "O 68%, P 21%"}, {"frequency_cm-1": 109, "symmetry": "Au (∥ b)", "relative_intensity": 0, "raman_active": false, "kinetic_energy": "O 77%, P 17%", "motion": "bends P₂O₇ groups"}, {"frequency_cm-1": 119, "symmetry": "Bu (⊥ b)", "relative_intensity": 2, "raman_active": false, "kinetic_energy": "O 77%, P 17%"}, {"frequency_cm-1": 123, "symmetry": "Ag", "relative_intensity": null, "raman_active": true, "kinetic_energy": "O 65%, P 18%, Mg 17%"}, {"frequency_cm-1": 123, "symmetry": "Bg", "relative_intensity": null, "raman_active": true, "kinetic_energy": "O 76%, P 19%", "motion": "bends P₂O₇ groups"}, {"frequency_cm-1": 128, "symmetry": "Bg", "relative_intensity": null, "raman_active": true, "kinetic_energy": "O 64%, Mg 26%"}, {"frequency_cm-1": 150, "symmetry": "Au (∥ b)", "relative_intensity": 0, "raman_active": false, "kinetic_energy": "O 83%"}, {"frequency_cm-1": 154, "symmetry": "Ag", "relative_intensity": null, "raman_active": true, "kinetic_energy": "O 69%, P 22%"}, {"frequency_cm-1": 169, "symmetry": "Bu (⊥ b)", "relative_intensity": 0, "raman_active": false, "kinetic_energy": "O 73%, Mg 16%", "motion": "bends P₂O₇ groups"}, {"frequency_cm-1": 170, "symmetry": "Ag", "relative_intensity": null, "raman_active": true, "kinetic_energy": "O 59%, Mg 24%, P 16%"}, {"frequency_cm-1": 176, "symmetry": "Ag", "relative_intensity": null, "raman_active": true, "kinetic_energy": "O 67%, Mg 22%"}, {"frequency_cm-1": 176, "symmetry": "Au (∥ b)", "relative_intensity": 0, "raman_active": false, "kinetic_energy": "Mg 49%, O 33%, P 18%"}, {"frequency_cm-1": 183, "symmetry": "Bg", "relative_intensity": null, "raman_active": true, "kinetic_energy": "O 48%, P 32%, Mg 20%"}, {"frequency_cm-1": 190, "symmetry": "Bu (⊥ b)", "relative_intensity": 0, "raman_active": false, "kinetic_energy": "O 65%, Mg 19%, P 16%"}, {"frequency_cm-1": 192, "symmetry": "Au (∥ b)", "relative_intensity": 0, "raman_active": false, "kinetic_energy": "O 63%, Mg 21%, P 15%"}, {"frequency_cm-1": 197, "symmetry": "Ag", "relative_intensity": null, "raman_active": true, "kinetic_energy": "O 63%, Mg 23%"}, {"frequency_cm-1": 204, "symmetry": "Bg", "relative_intensity": null, "raman_active": true, "kinetic_energy": "O 68%, P 19%", "motion": "turns P₂O₇ groups"}, {"frequency_cm-1": 206, "symmetry": "Bu (⊥ b)", "relative_intensity": 3, "raman_active": false, "kinetic_energy": "O 64%, Mg 30%"}, {"frequency_cm-1": 210, "symmetry": "Bg", "relative_intensity": null, "raman_active": true, "kinetic_energy": "O 47%, Mg 34%, P 19%"}, {"frequency_cm-1": 213, "symmetry": "Bu (⊥ b)", "relative_intensity": 2, "raman_active": false, "kinetic_energy": "O 63%, Mg 30%"}, {"frequency_cm-1": 214, "symmetry": "Au (∥ b)", "relative_intensity": 0, "raman_active": false, "kinetic_energy": "O 53%, Mg 36%"}, {"frequency_cm-1": 221, "symmetry": "Bg", "relative_intensity": null, "raman_active": true, "kinetic_energy": "O 54%, Mg 36%"}, {"frequency_cm-1": 223, "symmetry": "Au (∥ b)", "relative_intensity": 0, "raman_active": false, "kinetic_energy": "O 57%, Mg 23%, P 20%"}, {"frequency_cm-1": 223, "symmetry": "Ag", "relative_intensity": null, "raman_active": true, "kinetic_energy": "O 69%, Mg 24%"}, {"frequency_cm-1": 229, "symmetry": "Bg", "relative_intensity": null, "raman_active": true, "kinetic_energy": "O 80%", "motion": "turns P₂O₇ groups"}, {"frequency_cm-1": 239, "symmetry": "Ag", "relative_intensity": null, "raman_active": true, "kinetic_energy": "O 54%, Mg 28%, P 18%"}, {"frequency_cm-1": 239, "symmetry": "Au (∥ b)", "relative_intensity": 4, "raman_active": false, "kinetic_energy": "O 70%, Mg 29%"}, {"frequency_cm-1": 243, "symmetry": "Bg", "relative_intensity": null, "raman_active": true, "kinetic_energy": "O 58%, P 27%, Mg 15%"}, {"frequency_cm-1": 245, "symmetry": "Bu (⊥ b)", "relative_intensity": 0, "raman_active": false, "kinetic_energy": "O 64%, Mg 24%"}, {"frequency_cm-1": 249, "symmetry": "Au (∥ b)", "relative_intensity": 2, "raman_active": false, "kinetic_energy": "O 65%, Mg 18%, P 16%"}, {"frequency_cm-1": 251, "symmetry": "Bu (⊥ b)", "relative_intensity": 1, "raman_active": false, "kinetic_energy": "O 58%, Mg 35%"}, {"frequency_cm-1": 254, "symmetry": "Ag", "relative_intensity": null, "raman_active": true, "kinetic_energy": "O 44%, Mg 40%, P 16%"}, {"frequency_cm-1": 264, "symmetry": "Au (∥ b)", "relative_intensity": 1, "raman_active": false, "kinetic_energy": "O 71%, P 22%"}, {"frequency_cm-1": 268, "symmetry": "Bg", "relative_intensity": null, "raman_active": true, "kinetic_energy": "Mg 69%, O 24%"}, {"frequency_cm-1": 271, "symmetry": "Ag", "relative_intensity": null, "raman_active": true, "kinetic_energy": "O 56%, Mg 36%"}, {"frequency_cm-1": 275, "symmetry": "Bg", "relative_intensity": null, "raman_active": true, "kinetic_energy": "O 48%, Mg 47%"}, {"frequency_cm-1": 276, "symmetry": "Bu (⊥ b)", "relative_intensity": 0, "raman_active": false, "kinetic_energy": "O 60%, Mg 29%"}, {"frequency_cm-1": 279, "symmetry": "Ag", "relative_intensity": null, "raman_active": true, "kinetic_energy": "Mg 59%, O 34%"}, {"frequency_cm-1": 280, "symmetry": "Au (∥ b)", "relative_intensity": 0, "raman_active": false, "kinetic_energy": "Mg 74%, O 24%"}, {"frequency_cm-1": 283, "symmetry": "Bu (⊥ b)", "relative_intensity": 30, "raman_active": false, "kinetic_energy": "Mg 63%, O 29%", "motion": "stretches Mg–O"}, {"frequency_cm-1": 297, "symmetry": "Bg", "relative_intensity": null, "raman_active": true, "kinetic_energy": "Mg 54%, O 35%", "motion": "stretches Mg–O"}, {"frequency_cm-1": 308, "symmetry": "Au (∥ b)", "relative_intensity": 1, "raman_active": false, "kinetic_energy": "Mg 55%, O 40%", "motion": "stretches Mg–O"}, {"frequency_cm-1": 312, "symmetry": "Bg", "relative_intensity": null, "raman_active": true, "kinetic_energy": "O 70%, Mg 23%", "motion": "bends P₂O₇ groups"}, {"frequency_cm-1": 324, "symmetry": "Bu (⊥ b)", "relative_intensity": 11, "raman_active": false, "kinetic_energy": "Mg 60%, O 38%", "motion": "stretches Mg–O"}, {"frequency_cm-1": 332, "symmetry": "Ag", "relative_intensity": null, "raman_active": true, "kinetic_energy": "Mg 50%, O 42%", "motion": "stretches Mg–O"}, {"frequency_cm-1": 336, "symmetry": "Au (∥ b)", "relative_intensity": 0, "raman_active": false, "kinetic_energy": "O 76%, Mg 19%", "motion": "bends P₂O₇ groups"}, {"frequency_cm-1": 337, "symmetry": "Bg", "relative_intensity": null, "raman_active": true, "kinetic_energy": "O 73%, Mg 19%", "motion": "bends P₂O₇ groups"}, {"frequency_cm-1": 345, "symmetry": "Ag", "relative_intensity": null, "raman_active": true, "kinetic_energy": "O 49%, Mg 44%"}, {"frequency_cm-1": 348, "symmetry": "Bu (⊥ b)", "relative_intensity": 27, "raman_active": false, "kinetic_energy": "Mg 48%, O 43%", "motion": "stretches Mg–O"}, {"frequency_cm-1": 352, "symmetry": "Au (∥ b)", "relative_intensity": 3, "raman_active": false, "kinetic_energy": "Mg 52%, O 44%", "motion": "stretches Mg–O"}, {"frequency_cm-1": 356, "symmetry": "Bg", "relative_intensity": null, "raman_active": true, "kinetic_energy": "O 57%, Mg 40%"}, {"frequency_cm-1": 370, "symmetry": "Au (∥ b)", "relative_intensity": 1, "raman_active": false, "kinetic_energy": "Mg 48%, O 45%", "motion": "stretches Mg–O"}, {"frequency_cm-1": 371, "symmetry": "Ag", "relative_intensity": null, "raman_active": true, "kinetic_energy": "Mg 63%, O 30%", "motion": "stretches Mg–O"}, {"frequency_cm-1": 371, "symmetry": "Bg", "relative_intensity": null, "raman_active": true, "kinetic_energy": "Mg 50%, O 48%", "motion": "stretches Mg–O"}, {"frequency_cm-1": 374, "symmetry": "Bu (⊥ b)", "relative_intensity": 0, "raman_active": false, "kinetic_energy": "O 73%, Mg 22%", "motion": "bends P₂O₇ groups"}, {"frequency_cm-1": 386, "symmetry": "Bu (⊥ b)", "relative_intensity": 5, "raman_active": false, "kinetic_energy": "O 60%, Mg 29%", "motion": "stretches Mg–O"}, {"frequency_cm-1": 388, "symmetry": "Ag", "relative_intensity": null, "raman_active": true, "kinetic_energy": "O 69%, Mg 26%", "motion": "bends P₂O₇ groups"}, {"frequency_cm-1": 390, "symmetry": "Bg", "relative_intensity": null, "raman_active": true, "kinetic_energy": "O 73%, Mg 21%", "motion": "bends P₂O₇ groups"}, {"frequency_cm-1": 398, "symmetry": "Bg", "relative_intensity": null, "raman_active": true, "kinetic_energy": "O 53%, Mg 42%", "motion": "stretches Mg–O"}, {"frequency_cm-1": 400, "symmetry": "Ag", "relative_intensity": null, "raman_active": true, "kinetic_energy": "O 52%, Mg 44%", "motion": "stretches Mg–O"}, {"frequency_cm-1": 401, "symmetry": "Au (∥ b)", "relative_intensity": 15, "raman_active": false, "kinetic_energy": "O 48%, Mg 47%", "motion": "stretches Mg–O"}, {"frequency_cm-1": 405, "symmetry": "Bu (⊥ b)", "relative_intensity": 2, "raman_active": false, "kinetic_energy": "Mg 54%, O 41%", "motion": "stretches Mg–O"}, {"frequency_cm-1": 413, "symmetry": "Au (∥ b)", "relative_intensity": 0, "raman_active": false, "kinetic_energy": "O 79%", "motion": "bends P₂O₇ groups"}, {"frequency_cm-1": 419, "symmetry": "Bu (⊥ b)", "relative_intensity": 4, "raman_active": false, "kinetic_energy": "O 78%", "motion": "bends P₂O₇ groups"}, {"frequency_cm-1": 423, "symmetry": "Ag", "relative_intensity": null, "raman_active": true, "kinetic_energy": "O 73%, Mg 18%", "motion": "bends P₂O₇ groups"}, {"frequency_cm-1": 426, "symmetry": "Au (∥ b)", "relative_intensity": 15, "raman_active": false, "kinetic_energy": "O 61%, Mg 33%", "motion": "stretches Mg–O"}, {"frequency_cm-1": 434, "symmetry": "Bu (⊥ b)", "relative_intensity": 4, "raman_active": false, "kinetic_energy": "O 88%", "motion": "bends P₂O₇ groups"}, {"frequency_cm-1": 434, "symmetry": "Bg", "relative_intensity": null, "raman_active": true, "kinetic_energy": "O 80%", "motion": "bends P₂O₇ groups"}, {"frequency_cm-1": 440, "symmetry": "Ag", "relative_intensity": null, "raman_active": true, "kinetic_energy": "O 90%", "motion": "bends P₂O₇ groups"}, {"frequency_cm-1": 442, "symmetry": "Bg", "relative_intensity": null, "raman_active": true, "kinetic_energy": "O 71%, Mg 20%", "motion": "bends P₂O₇ groups"}, {"frequency_cm-1": 447, "symmetry": "Au (∥ b)", "relative_intensity": 2, "raman_active": false, "kinetic_energy": "O 87%", "motion": "bends P₂O₇ groups"}, {"frequency_cm-1": 462, "symmetry": "Ag", "relative_intensity": null, "raman_active": true, "kinetic_energy": "O 75%, Mg 19%", "motion": "bends P₂O₇ groups"}, {"frequency_cm-1": 466, "symmetry": "Bu (⊥ b)", "relative_intensity": 1, "raman_active": false, "kinetic_energy": "O 54%, Mg 32%", "motion": "stretches Mg–O"}, {"frequency_cm-1": 488, "symmetry": "Ag", "relative_intensity": null, "raman_active": true, "kinetic_energy": "O 92%", "motion": "bends P₂O₇ groups"}, {"frequency_cm-1": 494, "symmetry": "Bu (⊥ b)", "relative_intensity": 2, "raman_active": false, "kinetic_energy": "O 90%", "motion": "bends P₂O₇ groups"}, {"frequency_cm-1": 503, "symmetry": "Au (∥ b)", "relative_intensity": 1, "raman_active": false, "kinetic_energy": "O 77%, P 17%", "motion": "bends P₂O₇ groups"}, {"frequency_cm-1": 503, "symmetry": "Bg", "relative_intensity": null, "raman_active": true, "kinetic_energy": "O 88%", "motion": "bends P₂O₇ groups"}, {"frequency_cm-1": 532, "symmetry": "Ag", "relative_intensity": null, "raman_active": true, "kinetic_energy": "O 68%, P 30%", "motion": "bends P₂O₇ groups"}, {"frequency_cm-1": 533, "symmetry": "Bg", "relative_intensity": null, "raman_active": true, "kinetic_energy": "O 68%, P 28%", "motion": "bends P₂O₇ groups"}, {"frequency_cm-1": 536, "symmetry": "Bu (⊥ b)", "relative_intensity": 0, "raman_active": false, "kinetic_energy": "O 64%, P 31%", "motion": "bends P₂O₇ groups"}, {"frequency_cm-1": 543, "symmetry": "Bu (⊥ b)", "relative_intensity": 51, "raman_active": false, "kinetic_energy": "O 57%, P 35%", "motion": "bends P₂O₇ groups"}, {"frequency_cm-1": 546, "symmetry": "Au (∥ b)", "relative_intensity": 2, "raman_active": false, "kinetic_energy": "O 80%, P 15%", "motion": "bends P₂O₇ groups"}, {"frequency_cm-1": 547, "symmetry": "Ag", "relative_intensity": null, "raman_active": true, "kinetic_energy": "O 60%, P 32%", "motion": "bends P₂O₇ groups"}, {"frequency_cm-1": 555, "symmetry": "Bu (⊥ b)", "relative_intensity": 20, "raman_active": false, "kinetic_energy": "O 75%, P 23%", "motion": "bends P₂O₇ groups"}, {"frequency_cm-1": 557, "symmetry": "Au (∥ b)", "relative_intensity": 0, "raman_active": false, "kinetic_energy": "O 73%, P 21%", "motion": "bends P₂O₇ groups"}, {"frequency_cm-1": 571, "symmetry": "Ag", "relative_intensity": null, "raman_active": true, "kinetic_energy": "O 68%, P 22%", "motion": "bends P₂O₇ groups"}, {"frequency_cm-1": 574, "symmetry": "Bg", "relative_intensity": null, "raman_active": true, "kinetic_energy": "O 73%, P 20%", "motion": "bends P₂O₇ groups"}, {"frequency_cm-1": 577, "symmetry": "Bu (⊥ b)", "relative_intensity": 0, "raman_active": false, "kinetic_energy": "O 72%, P 22%", "motion": "bends P₂O₇ groups"}, {"frequency_cm-1": 581, "symmetry": "Au (∥ b)", "relative_intensity": 3, "raman_active": false, "kinetic_energy": "O 74%, P 20%", "motion": "bends P₂O₇ groups"}, {"frequency_cm-1": 586, "symmetry": "Ag", "relative_intensity": null, "raman_active": true, "kinetic_energy": "O 66%, P 27%", "motion": "bends P₂O₇ groups"}, {"frequency_cm-1": 591, "symmetry": "Bg", "relative_intensity": null, "raman_active": true, "kinetic_energy": "O 72%, P 19%", "motion": "bends P₂O₇ groups"}, {"frequency_cm-1": 597, "symmetry": "Au (∥ b)", "relative_intensity": 3, "raman_active": false, "kinetic_energy": "O 73%, P 23%", "motion": "bends P₂O₇ groups"}, {"frequency_cm-1": 606, "symmetry": "Ag", "relative_intensity": null, "raman_active": true, "kinetic_energy": "O 76%, P 21%", "motion": "bends P₂O₇ groups"}, {"frequency_cm-1": 607, "symmetry": "Au (∥ b)", "relative_intensity": 0, "raman_active": false, "kinetic_energy": "O 63%, P 29%", "motion": "bends P₂O₇ groups"}, {"frequency_cm-1": 611, "symmetry": "Bg", "relative_intensity": null, "raman_active": true, "kinetic_energy": "O 65%, P 28%", "motion": "bends P₂O₇ groups"}, {"frequency_cm-1": 616, "symmetry": "Bu (⊥ b)", "relative_intensity": 2, "raman_active": false, "kinetic_energy": "O 75%, P 19%", "motion": "bends P₂O₇ groups"}, {"frequency_cm-1": 630, "symmetry": "Bg", "relative_intensity": null, "raman_active": true, "kinetic_energy": "O 74%, P 18%", "motion": "bends P₂O₇ groups"}, {"frequency_cm-1": 730, "symmetry": "Au (∥ b)", "relative_intensity": 6, "raman_active": false, "kinetic_energy": "P 56%, O 44%", "motion": "stretches P–O symmetrically"}, {"frequency_cm-1": 734, "symmetry": "Ag", "relative_intensity": null, "raman_active": true, "kinetic_energy": "P 55%, O 45%", "motion": "stretches P–O symmetrically"}, {"frequency_cm-1": 738, "symmetry": "Bg", "relative_intensity": null, "raman_active": true, "kinetic_energy": "P 51%, O 47%", "motion": "stretches P–O symmetrically"}, {"frequency_cm-1": 753, "symmetry": "Bu (⊥ b)", "relative_intensity": 0, "raman_active": false, "kinetic_energy": "P 52%, O 45%", "motion": "stretches P–O symmetrically"}, {"frequency_cm-1": 948, "symmetry": "Bu (⊥ b)", "relative_intensity": 78, "raman_active": false, "kinetic_energy": "O 83%, P 17%", "motion": "stretches P–O"}, {"frequency_cm-1": 958, "symmetry": "Bg", "relative_intensity": null, "raman_active": true, "kinetic_energy": "O 82%, P 18%", "motion": "stretches P–O"}, {"frequency_cm-1": 965, "symmetry": "Au (∥ b)", "relative_intensity": 2, "raman_active": false, "kinetic_energy": "O 81%, P 18%", "motion": "stretches P–O"}, {"frequency_cm-1": 969, "symmetry": "Ag", "relative_intensity": null, "raman_active": true, "kinetic_energy": "O 83%, P 16%", "motion": "stretches P–O"}, {"frequency_cm-1": 1037, "symmetry": "Bu (⊥ b)", "relative_intensity": 13, "raman_active": false, "kinetic_energy": "O 88%", "motion": "stretches P–O"}, {"frequency_cm-1": 1041, "symmetry": "Au (∥ b)", "relative_intensity": 5, "raman_active": false, "kinetic_energy": "O 81%, P 19%", "motion": "stretches P–O"}, {"frequency_cm-1": 1048, "symmetry": "Ag", "relative_intensity": null, "raman_active": true, "kinetic_energy": "O 87%", "motion": "stretches P–O"}, {"frequency_cm-1": 1052, "symmetry": "Bg", "relative_intensity": null, "raman_active": true, "kinetic_energy": "O 80%, P 19%", "motion": "stretches P–O"}, {"frequency_cm-1": 1065, "symmetry": "Bu (⊥ b)", "relative_intensity": 10, "raman_active": false, "kinetic_energy": "O 82%, P 17%", "motion": "stretches P–O"}, {"frequency_cm-1": 1071, "symmetry": "Au (∥ b)", "relative_intensity": 45, "raman_active": false, "kinetic_energy": "O 65%, P 35%", "motion": "stretches P–O antisymmetrically"}, {"frequency_cm-1": 1074, "symmetry": "Bg", "relative_intensity": null, "raman_active": true, "kinetic_energy": "O 91%", "motion": "stretches P–O antisymmetrically"}, {"frequency_cm-1": 1075, "symmetry": "Ag", "relative_intensity": null, "raman_active": true, "kinetic_energy": "O 80%, P 19%", "motion": "stretches P–O"}, {"frequency_cm-1": 1082, "symmetry": "Bu (⊥ b)", "relative_intensity": 100, "raman_active": false, "kinetic_energy": "O 59%, P 41%", "motion": "stretches P–O antisymmetrically"}, {"frequency_cm-1": 1083, "symmetry": "Ag", "relative_intensity": null, "raman_active": true, "kinetic_energy": "O 65%, P 35%", "motion": "stretches P–O antisymmetrically"}, {"frequency_cm-1": 1084, "symmetry": "Au (∥ b)", "relative_intensity": 4, "raman_active": false, "kinetic_energy": "O 75%, P 25%", "motion": "stretches P–O antisymmetrically"}, {"frequency_cm-1": 1095, "symmetry": "Au (∥ b)", "relative_intensity": 15, "raman_active": false, "kinetic_energy": "O 67%, P 32%", "motion": "stretches P–O antisymmetrically"}, {"frequency_cm-1": 1101, "symmetry": "Bg", "relative_intensity": null, "raman_active": true, "kinetic_energy": "O 60%, P 40%", "motion": "stretches P–O antisymmetrically"}, {"frequency_cm-1": 1101, "symmetry": "Ag", "relative_intensity": null, "raman_active": true, "kinetic_energy": "O 58%, P 41%", "motion": "stretches P–O antisymmetrically"}, {"frequency_cm-1": 1113, "symmetry": "Ag", "relative_intensity": null, "raman_active": true, "kinetic_energy": "O 61%, P 39%", "motion": "stretches P–O antisymmetrically"}, {"frequency_cm-1": 1113, "symmetry": "Bu (⊥ b)", "relative_intensity": 3, "raman_active": false, "kinetic_energy": "O 61%, P 39%", "motion": "stretches P–O antisymmetrically"}, {"frequency_cm-1": 1129, "symmetry": "Bu (⊥ b)", "relative_intensity": 11, "raman_active": false, "kinetic_energy": "O 60%, P 39%", "motion": "stretches P–O antisymmetrically"}, {"frequency_cm-1": 1133, "symmetry": "Bg", "relative_intensity": null, "raman_active": true, "kinetic_energy": "O 59%, P 41%", "motion": "stretches P–O antisymmetrically"}, {"frequency_cm-1": 1169, "symmetry": "Au (∥ b)", "relative_intensity": 0, "raman_active": false, "kinetic_energy": "O 59%, P 41%", "motion": "stretches P–O antisymmetrically"}, {"frequency_cm-1": 1181, "symmetry": "Au (∥ b)", "relative_intensity": 44, "raman_active": false, "kinetic_energy": "O 61%, P 39%", "motion": "stretches P–O antisymmetrically"}, {"frequency_cm-1": 1182, "symmetry": "Bg", "relative_intensity": null, "raman_active": true, "kinetic_energy": "O 59%, P 41%", "motion": "stretches P–O antisymmetrically"}, {"frequency_cm-1": 1188, "symmetry": "Ag", "relative_intensity": null, "raman_active": true, "kinetic_energy": "O 62%, P 38%", "motion": "stretches P–O antisymmetrically"}, {"frequency_cm-1": 1211, "symmetry": "Bu (⊥ b)", "relative_intensity": 13, "raman_active": false, "kinetic_energy": "O 60%, P 40%", "motion": "stretches P–O antisymmetrically"}, {"frequency_cm-1": 1243, "symmetry": "Bg", "relative_intensity": null, "raman_active": true, "kinetic_energy": "O 58%, P 42%", "motion": "stretches P–O antisymmetrically"}]}, "ground_state": {"method": "r²SCAN", "program": "dft", "energy_above_hull_meV_per_atom": 0, "magnetic_order": "none"}, "notes_on_the_results": {"notes": ["The Born charges, as means over directions and each element's atoms, are 2.22 for Mg, 3.58 for P and −1.66 for O. A line's dipole needn't follow from the mean Born charges, since their principal values run from −3.41 to −0.94 for O."]}, "run_times": {"this_property": ["r²SCAN DFPT Γ-point phonons, permittivity and Born charges with their ground state (44 atoms, 24 k-points, further k-points of its own for the field's response): 3.8 min on 16 vCPUs (Intel Xeon)."]}}